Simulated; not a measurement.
{"film": "amorphous SiO₂", "guest": "Pt", "method": "Plane-wave PAW DFT in our DFT code, at Γ, in fixed periodic cells with one added atom of the guest. Many starts were proposed by a learned potential, and r²SCAN found every structure here, with a cutoff of 330 eV, coarse grids and a held total spin. Energies are single points at those structures, with a free spin and the program's search for lower electronic states, in r²SCAN, r²SCAN+rVV10 and PBEsol at 570 eV, and in HSE06 and DD-PBE0 at 510 eV. (The cutoffs are smooth, and the program's warnings quote their upper ends, 10% higher.) Another method may prefer another site, spin or path than r²SCAN's. DD-PBE0 is PBE0 with 1/ε∞ of exact exchange, here 0.47. A full shell with a wide gap was tested for a magnetic state only in r²SCAN. There is no spin–orbit coupling, and no thermal or zero-point term. A cell's highest filled and lowest empty Kohn–Sham levels are given where they lie at the guest, shifted for its images, which can put them outside the gap.", "cells": "The film is modelled by 6 periodic cells, with no surface, which were chosen from 12 for a low energy, a wide gap and few dangling bonds. First the learned potential PET-MAD-S 1.6 quenched them from the melt at a median rate of about 80 K/ps, with springs to keep hot anions from pairing. r²SCAN, in an earlier build of our DFT code, then aged each by keeping whichever of over 100 local disturbances lowered it, and r²SCAN+rVV10 relaxed it to zero stress. This record uses 4 of them.", "check_against_measurements": "We found no measured energy of solution or charge level to check these against. Ten ions' bonds in silica, two silicate glasses and As₂Se₃ were a mean of 3.7% from those in X-ray absorption, and mostly too long, which missed our mark of 3%. The measured ions have compensating charges nearby, which these lack, and six are in a glass of another composition.", "known_errors": "Cells scatter by a median 0.14 eV, and in 10 trials another seed's first search moved the stablest energy by a mean of 0.15 eV (each about 6% of a typical one), and at worst by 0.65 eV. In cells four times as large, 9 energies at charge +1 moved by a mean of 0.02 eV (about 1%), 16 at +2 by 0.10 eV (2%), and 10 at higher charges by 0.25 eV (5%), and at worst by 0.53 eV. About a tenth of charged sites have a potential that is centred away from the guest, and can be further off. VASP's r²SCAN, at the same structures, differed from 21 energies of solution by a mean of 0.04 eV (1.5%). A search twice as hard found a site over 0.1 eV lower for 16 of 81 charges, and ended that much higher for 3. Real films have rarer and deeper sites, and other defects, than a few small cells do, and their density may differ.", "film_alone": {"atoms_in_a_cell": {"O": 72, "Si": 36}, "density_g_per_cm3": 2.24, "r²SCAN_permittivity_at_Γ_as_a_median_of_three_cells": {"static": 3.82, "optical": 2.14}, "gap_at_Γ_eV": {"r²SCAN": 6.39, "r²SCAN+rVV10": 6.27, "PBEsol": 5.66, "HSE06": 7.5, "DD-PBE0": 10.58}}, "definitions": "An energy of solution is that of moving one atom from its own crystal (fcc Pt, relaxed in each semilocal method on a dense mesh), or from the vacuum, to the lowest site found in a cell. Any electrons go to or from the middle of that method's gap. A real contact sets another Fermi level, and each eV higher adds the charge × 1 eV, so a negative energy needn't mean that the metal dissolves. A charge is the whole cell's, and needn't be the guest's oxidation state. Its images are corrected by Kumagai and Oba's scheme. Charges from −1 to +3 were tried. A learned potential relaxed over 100 starts in a cell, in its voids and its bonds, and at each charge r²SCAN relaxed the lowest few and some others. The guest replaces no atom, so a slow reaction with the film could end lower. A charge has values only if r²SCAN leaves no loose electron, hole or spin in the film in at least half of the cells, though the film's own bonds may take up or give a pair of electrons. A level under 0 or over the gap lies in a band. Two of the film's atoms count as bonded up to 0.33 Å over their covalent radii's sum, unless both are Si, Ge, B or P and they share two or more N, O or C neighbours. A bond is listed as broken or made only if their distance also changes by over 0.5 Å, and a metal's contacts with metals, Si or Ge aren't listed.", "stablest_charge_at_mid-gap": {"r²SCAN": "0", "r²SCAN+rVV10": "0", "PBEsol": "0", "HSE06": "0", "DD-PBE0": "0"}, "its_mean_energy_of_solution_eV": {"from_its_crystal": {"r²SCAN": 3.22, "r²SCAN+rVV10": 3.28, "PBEsol": 3.38}, "from_the_free_atom": {"r²SCAN": -2.44, "r²SCAN+rVV10": -2.83, "PBEsol": -3.04, "HSE06": -1.75, "DD-PBE0": -1.36}}, "references'_moments_μB": {"the_free_atom": 2.0}, "mean_charge_levels_over_the_valence_edge_eV": {"r²SCAN": {"+3/+2": -1.25, "+2/+1": 0.98, "+1/0": 1.94, "0/−1": 4.78}, "r²SCAN+rVV10": {"+3/+2": -1.26, "+2/+1": 1.01, "+1/0": 1.94, "0/−1": 4.78}, "PBEsol": {"+3/+2": -1.32, "+2/+1": 1.11, "+1/0": 1.31, "0/−1": 4.65}, "HSE06": {"+3/+2": -0.7, "+2/+1": 1.8, "+1/0": 2.96, "0/−1": 5.75}, "DD-PBE0": {"+3/+2": 0.51, "+2/+1": 3.47, "+1/0": 5.24, "0/−1": 7.71}}, "methods_agree_on": {"the_stablest_charge": true, "the_sign_from_its_crystal": true, "the_sign_from_the_free_atom": true}, "by_charge": {"−1": {"mean_from_its_crystal_eV": {"r²SCAN": 4.81, "r²SCAN+rVV10": 4.92, "PBEsol": 5.19}, "mean_from_the_free_atom_eV": {"r²SCAN": -0.86, "r²SCAN+rVV10": -1.19, "PBEsol": -1.22, "HSE06": 0.25, "DD-PBE0": 1.06}, "r²SCAN_lowest_sites": {"cell 1": {"from_its_crystal_eV": 4.98, "charge_correction_in_that_eV": 0.43, "film's_bonds_changed": {"broken": {"Si–O": 1}}, "neighbours_Å": "O 2.05, Si 2.18", "guest's_Bader_charge_e": -0.74, "cell's_moment_μB": 1.0, "guest's_Hirshfeld_moment_μB": 0.66, "highest_filled_level": {"over_the_film's_valence_edge_eV": 4.24, "share_on_the_guest": 0.57}, "lowest_empty_level": {"over_the_film's_valence_edge_eV": 5.97, "share_on_the_guest": 0.61}, "atoms_within_3.6_Å_of_the_guest_xyz": "O 1.60 1.23 -0.36; Si -0.54 -0.70 1.99; Si 1.33 2.48 0.59; O -0.52 1.80 -2.48; O 0.74 -1.49 2.70; O -1.93 -1.60 1.97; O -0.10 3.21 0.43; O -1.64 -0.63 -2.82; O -0.92 0.34 3.24; Si -1.89 0.96 -2.66; O -2.85 1.28 -1.42; O 1.52 2.23 2.17; O -3.42 0.41 0.99"}, "cell 2": {"from_its_crystal_eV": 4.86, "charge_correction_in_that_eV": 0.46, "film's_bonds_changed": {"broken": {"Si–O": 1}}, "neighbours_Å": "O 2.08, Si 2.17", "guest's_Bader_charge_e": -0.71, "cell's_moment_μB": 1.0, "guest's_Hirshfeld_moment_μB": 0.68, "highest_filled_level": {"over_the_film's_valence_edge_eV": 4.54, "share_on_the_guest": 0.58}, "lowest_empty_level": {"over_the_film's_valence_edge_eV": 6.28, "share_on_the_guest": 0.6}, "atoms_within_3.6_Å_of_the_guest_xyz": "O 1.07 -0.12 -1.78; Si -2.04 0.64 -0.38; O 2.40 -1.45 0.73; Si 1.23 -1.56 -2.43; O -2.12 2.31 -0.54; O 1.18 -2.75 -1.25; O -2.72 0.03 -1.78; O 0.39 -0.06 3.24; O -3.21 0.29 0.76; Si 1.69 -2.87 0.28; O 3.26 1.07 0.41; O -0.52 2.90 1.94; O -0.23 2.68 -2.33"}, "cell 3": {"from_its_crystal_eV": 4.9, "charge_correction_in_that_eV": 0.43, "film's_bonds_changed": {"broken": {"Si–O": 1}}, "neighbours_Å": "O 2.05, Si 2.16", "guest's_Bader_charge_e": -0.73, "cell's_moment_μB": 1.0, "guest's_Hirshfeld_moment_μB": 0.68, "highest_filled_level": {"over_the_film's_valence_edge_eV": 4.41, "share_on_the_guest": 0.59}, "lowest_empty_level": {"over_the_film's_valence_edge_eV": 6.18, "share_on_the_guest": 0.62}, "atoms_within_3.6_Å_of_the_guest_xyz": "O -0.60 -0.75 1.81; Si -1.42 1.30 -0.98; Si -2.11 -1.19 1.84; O -1.93 2.53 0.02; O -2.80 0.59 -1.56; O -2.77 -1.71 0.42; O -0.97 2.22 -2.28"}, "cell 4": {"from_its_crystal_eV": 4.51, "charge_correction_in_that_eV": 0.42, "film's_bonds_changed": {"broken": {"Si–O": 1}}, "neighbours_Å": "O 2.13, Si 2.17, O 2.38", "guest's_Bader_charge_e": -0.72, "cell's_moment_μB": 1.0, "guest's_Hirshfeld_moment_μB": 0.66, "highest_filled_level": {"over_the_film's_valence_edge_eV": 4.39, "share_on_the_guest": 0.57}, "lowest_empty_level": {"over_the_film's_valence_edge_eV": 6.15, "share_on_the_guest": 0.6}, "atoms_within_3.6_Å_of_the_guest_xyz": "O -1.28 -1.62 -0.52; Si -0.17 1.51 -1.55; O 0.74 -1.22 1.91; Si -0.64 -2.22 -1.83; Si 2.22 -0.53 2.11; O -0.64 2.98 -0.99; O 1.27 1.91 -2.27; O 1.95 1.04 2.37; O -1.22 1.19 -2.83; O 0.94 -2.67 -1.77; Si -0.40 -1.42 3.04; O 3.19 -0.96 0.90; O -0.59 -1.32 -3.20; O -1.83 -1.84 2.47"}}}, "0": {"mean_from_its_crystal_eV": {"r²SCAN": 3.22, "r²SCAN+rVV10": 3.28, "PBEsol": 3.38}, "mean_from_the_free_atom_eV": {"r²SCAN": -2.44, "r²SCAN+rVV10": -2.83, "PBEsol": -3.04, "HSE06": -1.75, "DD-PBE0": -1.36}, "r²SCAN_lowest_sites": {"cell 1": {"from_its_crystal_eV": 3.38, "film's_bonds_changed": {"broken": {"Si–O": 1}}, "neighbours_Å": "O 1.95, O 2.19, Si 2.25", "guest's_Bader_charge_e": -0.18, "cell's_moment_μB": 0, "highest_filled_level": {"over_the_film's_valence_edge_eV": 2.32, "share_on_the_guest": 0.68}, "lowest_empty_level": {"over_the_film's_valence_edge_eV": 5.78, "share_on_the_guest": 0.42}, "atoms_within_3.6_Å_of_the_guest_xyz": "O 0.42 1.78 -0.68; O -0.59 -1.94 0.84; Si -1.83 1.04 0.79; Si -2.23 -1.65 0.99; O -2.49 -0.20 1.64; O 2.59 -0.86 -1.28; Si 1.11 2.14 -2.07; O -2.85 1.57 -0.38; O -1.61 2.22 1.88; O -2.98 -1.67 -0.43; Si 0.38 -3.27 1.11"}, "cell 2": {"from_its_crystal_eV": 3.15, "film's_bonds_changed": {"broken": {"Si–O": 1}}, "neighbours_Å": "O 1.96, O 2.15, Si 2.20", "guest's_Bader_charge_e": -0.22, "cell's_moment_μB": 0, "highest_filled_level": {"over_the_film's_valence_edge_eV": 2.21, "share_on_the_guest": 0.69}, "lowest_empty_level": {"over_the_film's_valence_edge_eV": 5.91, "share_on_the_guest": 0.39}, "atoms_within_3.6_Å_of_the_guest_xyz": "O 0.89 -1.50 -0.90; O -0.93 1.64 1.03; Si -0.72 -1.33 1.60; O 0.34 2.58 -1.07; Si 0.17 -1.72 -2.31; Si -1.03 2.73 -0.21; O 0.64 -1.76 2.36; O -1.54 -0.34 2.60; Si -1.33 1.25 2.60; O -1.44 -1.87 -2.19; O 2.77 1.62 -0.60; O 0.44 -0.42 -3.29; O -1.73 -2.56 1.31; O -2.28 2.44 -1.17; Si 1.89 2.95 -0.67"}, "cell 3": {"from_its_crystal_eV": 3.16, "film's_bonds_changed": {"broken": {"Si–O": 1}}, "neighbours_Å": "O 1.93, O 2.12, Si 2.26", "guest's_Bader_charge_e": -0.2, "cell's_moment_μB": 0, "highest_filled_level": {"over_the_film's_valence_edge_eV": 1.58, "share_on_the_guest": 0.48}, "lowest_empty_level": {"over_the_film's_valence_edge_eV": 5.32, "share_on_the_guest": 0.44}, "atoms_within_3.6_Å_of_the_guest_xyz": "O 0.89 0.49 -1.64; O -1.08 -0.78 1.65; Si 1.11 1.31 1.48; Si -0.09 -2.18 1.56; O 1.52 -2.01 1.74; Si 2.26 -0.23 -2.05; O -0.03 2.32 2.04; O -1.99 2.39 0.18; O 1.63 0.40 2.73; O -0.61 -3.15 0.37; O 2.35 2.19 0.94; O -3.38 0.19 -0.63; Si -1.59 2.56 1.72; O 2.02 -1.84 -2.21; Si -2.23 -0.18 2.72"}, "cell 4": {"from_its_crystal_eV": 3.2, "film's_bonds_changed": {"broken": {"Si–O": 1}}, "neighbours_Å": "O 1.98, O 2.09, Si 2.23", "guest's_Bader_charge_e": -0.25, "cell's_moment_μB": 0, "highest_filled_level": {"over_the_film's_valence_edge_eV": 2.07, "share_on_the_guest": 0.65}, "lowest_empty_level": {"over_the_film's_valence_edge_eV": 5.76, "share_on_the_guest": 0.42}, "atoms_within_3.6_Å_of_the_guest_xyz": "O -1.22 -0.02 1.56; O 1.45 -0.20 -1.49; Si -2.00 0.46 -0.86; Si -1.20 -1.59 1.91; O 0.35 -2.08 2.12; Si 1.64 1.27 -2.32; O -1.70 -2.60 0.74; O -1.90 0.89 -2.41; O -2.99 -0.84 -0.80; O -2.73 1.70 -0.12; O 1.46 2.57 -1.40; Si 1.69 -1.68 -2.25; O 2.85 -1.23 1.36; Si 1.79 -1.54 2.54; O 0.55 -2.77 -2.01"}}}, "+1": {"mean_from_its_crystal_eV": {"r²SCAN": 4.48, "r²SCAN+rVV10": 4.48, "PBEsol": 4.9}, "mean_from_the_free_atom_eV": {"r²SCAN": -1.19, "r²SCAN+rVV10": -1.63, "PBEsol": -1.52, "HSE06": -0.95, "DD-PBE0": -1.31}, "r²SCAN_lowest_sites": {"cell 1": {"from_its_crystal_eV": 4.56, "charge_correction_in_that_eV": 0.38, "film's_bonds_changed": "none", "neighbours_Å": "O 2.06, O 2.07, O 2.39", "guest's_Bader_charge_e": 0.54, "cell's_moment_μB": 1.0, "guest's_Hirshfeld_moment_μB": 0.82, "highest_filled_level": {"over_the_film's_valence_edge_eV": 0.69, "share_on_the_guest": 0.89}, "lowest_empty_level": {"over_the_film's_valence_edge_eV": 2.23, "share_on_the_guest": 0.77}, "atoms_within_3.6_Å_of_the_guest_xyz": "O -0.97 -0.13 -1.81; O 0.68 0.12 1.96; O -1.18 -1.48 1.46; Si -0.57 -0.69 2.72; Si -1.25 1.51 -2.18; Si -1.49 -1.74 -2.06; O -2.33 -2.16 -0.75; Si 2.30 0.22 2.31; O 0.14 2.26 -2.41; O -2.09 2.34 -1.10; O 2.31 2.15 -1.08; O -0.19 -2.66 -2.25; Si -2.28 -2.52 0.82; O -2.70 1.83 1.36; O 2.84 1.52 1.58"}, "cell 2": {"from_its_crystal_eV": 4.58, "charge_correction_in_that_eV": 0.4, "film's_bonds_changed": "none", "neighbours_Å": "O 2.11, O 2.16, O 2.50", "guest's_Bader_charge_e": 0.58, "cell's_moment_μB": 1.0, "guest's_Hirshfeld_moment_μB": 0.87, "highest_filled_level": {"over_the_film's_valence_edge_eV": 0.71, "share_on_the_guest": 0.9}, "lowest_empty_level": {"over_the_film's_valence_edge_eV": 2.05, "share_on_the_guest": 0.82}, "atoms_within_3.6_Å_of_the_guest_xyz": "O 0.31 1.36 -1.58; O -0.58 -1.41 1.53; O 1.89 1.10 1.20; Si 0.38 -1.20 2.92; O -0.50 -3.10 -0.52; O 0.51 0.39 3.18; Si -1.10 -2.91 0.96; Si 1.16 1.72 2.52; O -1.21 3.02 -0.31; Si 1.21 0.99 -2.94; Si -0.46 2.87 -1.71; O 0.06 2.75 2.01; O 0.96 -0.53 -3.25; O 1.76 -1.91 2.48"}, "cell 3": {"from_its_crystal_eV": 4.36, "charge_correction_in_that_eV": 0.37, "film's_bonds_changed": "none", "neighbours_Å": "O 2.09, O 2.10, O 2.37", "guest's_Bader_charge_e": 0.56, "cell's_moment_μB": 1.0, "guest's_Hirshfeld_moment_μB": 0.8, "highest_filled_level": {"over_the_film's_valence_edge_eV": 1.08, "share_on_the_guest": 0.91}, "lowest_empty_level": {"over_the_film's_valence_edge_eV": 2.71, "share_on_the_guest": 0.75}, "atoms_within_3.6_Å_of_the_guest_xyz": "O 1.30 1.62 0.23; O -1.32 -1.61 0.23; O -0.15 0.30 -2.35; Si -1.65 -1.42 1.89; O -0.44 -0.80 2.77; O 2.53 -0.16 1.62; Si 1.02 2.92 -0.78; Si 2.63 1.37 1.19; Si -2.46 -2.04 -0.95; O -0.55 3.25 -0.70; Si 1.21 0.98 -3.00; O -2.17 -1.25 -2.28; O -2.86 -0.40 1.83; O 1.54 2.33 -2.19; Si -1.45 -0.22 -3.25"}, "cell 4": {"from_its_crystal_eV": 4.43, "charge_correction_in_that_eV": 0.38, "film's_bonds_changed": "none", "neighbours_Å": "O 2.04, O 2.05, O 2.27", "guest's_Bader_charge_e": 0.53, "cell's_moment_μB": 1.0, "guest's_Hirshfeld_moment_μB": 0.82, "highest_filled_level": {"over_the_film's_valence_edge_eV": 0.63, "share_on_the_guest": 0.74}, "lowest_empty_level": {"over_the_film's_valence_edge_eV": 2.44, "share_on_the_guest": 0.77}, "atoms_within_3.6_Å_of_the_guest_xyz": "O -0.53 1.66 1.06; O 0.53 -1.88 -0.61; O -2.24 -0.39 -0.09; Si -0.01 -2.78 0.69; Si 0.29 1.52 2.55; O 0.68 0.04 3.01; O 0.85 -0.82 -2.94; Si -2.65 -1.46 1.07; Si 1.35 -2.06 -2.07; O 0.63 -2.36 2.09; Si -1.59 2.77 0.37; O -1.65 -2.71 0.81; Si -3.14 0.69 -0.96; O -2.26 -0.77 2.45; O -2.89 2.11 -0.27"}}}, "+2": {"mean_from_its_crystal_eV": {"r²SCAN": 6.7, "r²SCAN+rVV10": 6.6, "PBEsol": 6.62}, "mean_from_the_free_atom_eV": {"r²SCAN": 1.03, "r²SCAN+rVV10": 0.49, "PBEsol": 0.2, "HSE06": 1.0, "DD-PBE0": 0.51}, "r²SCAN_lowest_sites": {"cell 1": {"from_its_crystal_eV": 6.91, "charge_correction_in_that_eV": 1.56, "film's_bonds_changed": "none", "neighbours_Å": "O 2.02, O 2.03, O 2.06, O 2.09", "guest's_Bader_charge_e": 0.9, "cell's_moment_μB": 0, "lowest_empty_level": {"over_the_film's_valence_edge_eV": 1.44, "share_on_the_guest": 0.57}, "atoms_within_3.6_Å_of_the_guest_xyz": "O -0.92 0.79 -1.61; O -0.88 1.35 1.22; O 0.85 -1.03 1.57; O 1.13 -1.55 -0.85; Si 0.62 -2.36 0.55; Si 0.49 2.17 1.90; O -0.90 -2.82 0.47; Si 2.34 -0.23 1.88; O -2.99 0.41 -0.16; Si -2.58 1.03 1.28; O 3.06 -0.24 0.43; O 1.73 1.19 2.28; Si 2.79 -1.04 -0.95; Si 0.06 1.63 -2.71; Si -2.64 0.79 -1.69; O 1.06 2.51 -1.85; O 0.97 3.10 0.72"}, "cell 2": {"from_its_crystal_eV": 6.45, "charge_correction_in_that_eV": 1.43, "film's_bonds_changed": {"broken": {"Si–O": 1}, "made": {"Si–O": 1}}, "neighbours_Å": "O 1.93, O 2.11, O 2.15, O 2.18", "guest's_Bader_charge_e": 0.97, "cell's_moment_μB": 0, "highest_filled_level": {"over_the_film's_valence_edge_eV": -0.57, "share_on_the_guest": 0.75}, "lowest_empty_level": {"over_the_film's_valence_edge_eV": 1.94, "share_on_the_guest": 0.59}, "atoms_within_3.6_Å_of_the_guest_xyz": "O -1.82 -0.34 0.53; O -0.07 -1.78 -1.14; O 1.96 0.24 -0.84; O -0.15 1.78 1.24; O 0.13 1.29 -2.46; Si -1.96 -0.98 1.99; Si 1.71 1.30 -2.11; Si 1.01 1.66 2.46; O 1.11 0.13 2.93; Si 3.05 -0.90 -0.20; Si -1.48 -2.01 -2.05; O -1.78 -0.56 -2.66; Si 1.33 -2.62 -1.61; O 2.39 -2.36 -0.45; O -1.02 -2.19 2.44; O 3.10 -0.72 1.39; O 2.33 2.11 1.70"}, "cell 3": {"from_its_crystal_eV": 6.74, "charge_correction_in_that_eV": 1.54, "film's_bonds_changed": "none", "neighbours_Å": "O 2.01, O 2.03, O 2.03, O 2.06", "guest's_Bader_charge_e": 0.96, "cell's_moment_μB": 0, "highest_filled_level": {"over_the_film's_valence_edge_eV": -1.48, "share_on_the_guest": 0.65}, "lowest_empty_level": {"over_the_film's_valence_edge_eV": 1.5, "share_on_the_guest": 0.58}, "atoms_within_3.6_Å_of_the_guest_xyz": "O 1.18 -1.55 -0.51; O -1.85 -0.53 -0.64; O -1.26 1.45 0.68; O 1.93 0.59 0.41; Si -2.61 0.87 -0.13; Si 2.65 -0.83 -0.13; O 0.68 2.15 2.10; Si 2.00 2.11 1.14; Si -2.07 -2.17 -1.06; Si 0.85 -2.34 -1.99; O -0.76 -2.42 -2.01; Si -0.92 2.34 2.07"}, "cell 4": {"from_its_crystal_eV": 6.71, "charge_correction_in_that_eV": 1.53, "film's_bonds_changed": "none", "neighbours_Å": "O 2.06, O 2.08, O 2.09, O 2.10", "guest's_Bader_charge_e": 0.96, "cell's_moment_μB": 0, "lowest_empty_level": {"over_the_film's_valence_edge_eV": 1.11, "share_on_the_guest": 0.59}, "atoms_within_3.6_Å_of_the_guest_xyz": "O -0.50 -1.04 -1.70; O 2.03 0.38 -0.19; O -2.08 -0.06 -0.18; O 0.13 0.78 1.95; Si -2.10 -1.42 -1.23; O -1.50 2.37 0.70; Si -2.40 1.64 -0.43; Si 1.02 -0.38 2.86; Si -0.77 2.25 2.16; O 2.38 -0.75 2.09; Si 2.54 1.70 -1.16; O 0.23 -1.75 2.87; Si 3.23 0.03 1.00; O -1.86 2.12 -1.86; Si 0.49 -1.74 -2.90; O 1.77 1.67 -2.57"}}}, "+3": {"mean_from_its_crystal_eV": {"r²SCAN": 11.14, "r²SCAN+rVV10": 10.99, "PBEsol": 10.77}, "mean_from_the_free_atom_eV": {"r²SCAN": 5.48, "r²SCAN+rVV10": 4.88, "PBEsol": 4.36, "HSE06": 5.45, "DD-PBE0": 5.28}, "r²SCAN_lowest_sites": {"cell 1": {"from_its_crystal_eV": 11.95, "charge_correction_in_that_eV": 3.66, "film's_bonds_changed": "none", "neighbours_Å": "O 2.01, O 2.01, O 2.07, O 2.08, O 2.35", "guest's_Bader_charge_e": 1.33, "cell's_moment_μB": 1.0, "guest's_Hirshfeld_moment_μB": 0.65, "lowest_empty_level": {"over_the_film's_valence_edge_eV": -2.16, "share_on_the_guest": 0.61}, "atoms_within_3.6_Å_of_the_guest_xyz": "O 0.11 -1.80 -0.89; O 0.62 -0.34 1.88; O -0.24 1.76 1.07; O -0.21 0.33 -2.04; O -2.22 -0.66 -0.37; Si -0.14 -1.29 -2.50; Si 0.03 1.10 2.63; Si -1.54 2.59 0.29; O -0.88 2.70 -1.19; Si 1.48 -1.86 2.01; O -1.89 -1.27 2.16; Si -1.14 1.72 -2.45; Si -0.32 -3.19 0.06; Si -2.64 -1.78 0.82; O 0.41 -2.93 1.46; O -2.86 1.67 0.22; Si -3.22 0.58 -0.93; O 2.71 -1.83 0.99"}, "cell 2": {"from_its_crystal_eV": 10.55, "charge_correction_in_that_eV": 3.32, "film's_bonds_changed": {"broken": {"Si–O": 1}, "made": {"Si–O": 1}}, "neighbours_Å": "O 1.84, O 2.04, O 2.09, O 2.12", "guest's_Bader_charge_e": 1.34, "cell's_moment_μB": 1.0, "guest's_Hirshfeld_moment_μB": 0.55, "lowest_empty_level": {"over_the_film's_valence_edge_eV": -1.76, "share_on_the_guest": 0.52}, "atoms_within_3.6_Å_of_the_guest_xyz": "O -0.98 -1.03 1.16; O 1.04 0.54 -1.66; O -0.62 -1.23 -1.57; O 0.53 1.27 1.61; Si 0.10 -0.33 -2.82; O -1.16 2.89 0.42; O 0.98 -2.97 -0.58; O 3.08 -0.70 -0.48; Si 2.77 0.45 -1.53; Si -0.44 -2.93 -1.30; Si -0.52 2.64 1.88; Si -1.20 -1.67 2.66; Si 1.76 0.97 2.78"}, "cell 3": {"from_its_crystal_eV": 11.22, "charge_correction_in_that_eV": 2.95, "film's_bonds_changed": "none", "neighbours_Å": "O 2.00, O 2.02, O 2.02, O 2.05", "guest's_Bader_charge_e": 1.06, "cell's_moment_μB": 1.0, "guest's_Hirshfeld_moment_μB": 0.16, "highest_filled_level": {"over_the_film's_valence_edge_eV": -2.3, "share_on_the_guest": 0.47}, "atoms_within_3.6_Å_of_the_guest_xyz": "O 1.17 -1.53 -0.52; O -1.83 -0.53 -0.64; O -1.25 1.43 0.68; O 1.92 0.59 0.40; Si -2.61 0.87 -0.13; Si 2.66 -0.83 -0.14; O 0.69 2.15 2.10; Si 2.00 2.11 1.15; Si -2.06 -2.17 -1.07; Si 0.84 -2.34 -2.01; O -0.76 -2.43 -2.02; Si -0.91 2.34 2.08; O -1.95 -3.01 0.29"}, "cell 4": {"from_its_crystal_eV": 10.85, "charge_correction_in_that_eV": 3.2, "film's_bonds_changed": {"broken": {"Si–O": 1}, "made": {"Si–O": 1}}, "neighbours_Å": "O 1.89, O 2.03, O 2.03, O 2.05", "guest's_Bader_charge_e": 1.24, "cell's_moment_μB": 1.0, "guest's_Hirshfeld_moment_μB": 0.53, "lowest_empty_level": {"over_the_film's_valence_edge_eV": -1.56, "share_on_the_guest": 0.5}, "atoms_within_3.6_Å_of_the_guest_xyz": "O 1.15 -0.91 1.19; O -1.06 -1.65 0.50; O -1.02 0.66 -1.62; O 1.00 1.76 -0.30; Si 0.23 -2.31 1.41; O 1.22 0.04 -2.64; Si -2.58 -1.03 0.96; O -2.21 0.05 2.07; Si -0.04 3.10 0.05; Si -0.05 0.95 -3.00; Si 2.71 1.61 -0.28; O -3.13 -0.33 -0.39; O 3.06 0.12 -0.82; O -1.60 2.74 -0.13; Si -2.58 -0.03 -1.86"}}}}, "doubts": ["Some of these results are doubtful; see the notes after them."], "notes_on_the_results": {"doubts": ["At charge +3 in cell 3, in r²SCAN, r²SCAN+rVV10, PBEsol and HSE06, a hole lies in the film, or in a new bond between its anions.", "At charge +3 in cell 3, the program questions the state or energy in HSE06 (gap_may_close).", "At charge +3, the cells' sites rank quite differently in HSE06 and DD-PBE0 than in r²SCAN, so the mean there is probably too high, and its levels unsure."]}, "run_times": ["the guest's starting places, by geometry alone, 4 runs: 7 to 10 s each on 4 vCPUs (AMD EPYC 9755).", "relaxations with a learned potential, and not DFT, 40 runs (109 atoms): 3 to 27 s each on one shared H100.", "relaxations at each charge, in r²SCAN at the searches' cutoff, in our DFT code, 4 runs (109 atoms): 159 to 201 s each on one H100.", "single points in r²SCAN, then r²SCAN+rVV10, then PBEsol, with the search for lower states, in our DFT code, 24 runs (108 to 109 atoms): 39 to 374 s each on 8 vCPUs (AMD EPYC, AMD EPYC 9755).", "single points in HSE06, then DD-PBE0, with the search for lower states, in our DFT code, 4 runs (108 atoms): 13 to 14 s each on one H200.", "relaxations at each charge, in r²SCAN at the searches' cutoff, in our DFT code, 3 runs (109 atoms): 809 to 1,076 s each on 4 vCPUs (AMD EPYC 9755).", "single points in HSE06, then DD-PBE0, with the search for lower states, in our DFT code, 20 runs (109 atoms): 27 to 86 s each on one H100.", "relaxations of the film with the guest taken out, in r²SCAN at the searches' cutoff, in our DFT code, 4 runs (108 atoms): 347 to 552 s each on 4 vCPUs (AMD EPYC 9755).", "the free atom in r²SCAN, in our DFT code (1 atoms): 597 s on 8 vCPUs (Intel Xeon).", "the free atom in r²SCAN+rVV10, in our DFT code (1 atoms): 1,055 s on 8 vCPUs (Intel Xeon).", "the free atom in PBEsol, in our DFT code (1 atoms): 42 s on 8 vCPUs (AMD EPYC).", "the free atom in HSE06, in our DFT code (1 atoms): 280 s on 8 vCPUs (Intel Xeon).", "the free atom in DD-PBE0, in our DFT code (1 atoms): 284 s on 8 vCPUs (AMD EPYC 9755).", "the guest's own crystal, relaxed in r²SCAN, in our DFT code (1 atoms): 18 s on 8 vCPUs (Intel Xeon).", "the guest's own crystal, relaxed in r²SCAN+rVV10, in our DFT code (1 atoms): 19 s on 8 vCPUs (Intel Xeon).", "the guest's own crystal, relaxed in PBEsol, in our DFT code (1 atoms): 13 s on 8 vCPUs (Intel Xeon)."]}